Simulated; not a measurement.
{"property": "hyperfine couplings of a paramagnetic defect, as ESR and ENDOR would see them", "host": "rock-salt MgO", "formula": "MgO", "defect": "N on a site of O next to a vacancy of Mg", "symbol": "N_O–v_Mg", "charge": -1, "spin_S": "1", "method": "Every coupling is calculated by DFT, and not measured, in the plane-wave PAW program VASP 6.6.1 (a patched build), with the tensors as in Szász, Hornos, Marsman and Gali (Phys. Rev. B 88, 075202). Each is under its method's name: the screened hybrid HSE06; DD-PBE0, an unscreened hybrid with a share of 1/ε∞ = 0.333 of exact exchange (with ε∞ from r²SCAN in our DFT code); the meta-GGA r²SCAN; or the GGA PBEsol. With less exact exchange a trapped carrier tends to spread further. The cell has 160 sites, on r²SCAN's lattice from our DFT code, with the Γ point alone, a cutoff of 405 eV and the PAW files Mg_pv, N and O. The starting structure and the spin came from an earlier search over sites, shapes and spins, in r²SCAN and HSE06 in our DFT code. HSE06 relaxed it at that spin, aiming at forces under 0.05 eV/Å. Each method was then made self-consistent at that one structure and spin, from HSE06's orbitals. The contact term includes VASP's perturbative term for the core's polarisation at N and O, which VASP finds with a GGA's potential in every method. It leaves out the frozen core's polarisation at Mg. The calculation is scalar-relativistic, with no spin–orbit coupling, and so has no g shift and no orbital term. It has no vibrations either. Nuclear spins, moments and abundances are from EasySpin's table, after Stone (IAEA INDC(NDS)-0658 and 0650).", "lab_check": "For nuclei other than transition-metal guests' own, the method passed its check against 73 measured couplings of 45 centres: HSE06's median error in a coupling's size was 7%, with 65 within 30%. DD-PBE0's was 7%, r²SCAN's 10% and PBEsol's 19%. HSE06's median error in 16 measured quadrupole couplings' sizes was 8%, and 58 of 71 centres had the point group of their source's model. Signs weren't checked, and many of the measured values were read from abstracts or from others' tables. Another 8 measured centres have no finished calculation.", "known_error": "In tests in HSE06 on a few centres, the largest coupling of the atom with the most spin changed by up to 7% in a cell twice as large (5 centres, in SiC, AlN, Si₃N₄ and HfO₂), by up to 3% with a higher cutoff and finer grids (9 centres), and by under 1% when relaxed further (10). In the first two of those tests, weaker couplings changed by up to 11% and 6%. All of those were at the Γ point. For five more centres in smaller cells of InGaZnO₄, In₂O₃ and ZnO, three of them at a mean-value point, the higher cutoff and finer grids changed none by over 4%. In narrower gaps the spin reaches further, and the errors are larger: for Se⁺ in Si, in PBEsol, 512 sites on a mesh changed the nearest Si's coupling by about 20%, and a weaker one by over a factor of two. Each PAW file was tested on a few small radicals or free ions, against all-electron X2C in PySCF in the same functional, with the coupling's operator by our own code. Each isotope below has VASP's error in a for the worst test with s-like spin, and for the worst with pure p or d spin, whose a comes from polarisation alone, where there was such a test. Those errors are percentages of the all-electron HSE06 value, and a positive one lies on the side away from zero. With p or d spin, much of r²SCAN's and PBEsol's difference from HSE06 in a is this error in the core's treatment, so b and the atoms' spins compare the functionals more fairly. The field gradients weren't tested in that way. Quadrupole couplings of B, Zn, Ga, Ge and In may be somewhat off. Searching 61 defects again, with three times the random moves, found a lower state at 7 of their 183 stable charges (4%).", "definitions": "Couplings are for H = S·A·I, with the state's whole spin S, and include the sign of the isotope's magnetic moment. The isotropic part a is the contact term. The axial part b is half of the dipolar principal value of largest size, so an axial tensor has a + 2b along its axis and a − b across it. At g = 2, 28.0 MHz splits a line by 1 mT. Vzz is the electric field gradient's principal value of largest size, and η is |Vxx − Vyy|/|Vzz|. In the methods other than HSE06, b and Vzz are from the principal values whose axes lie nearest to HSE06's. An atom's spin is the net spin, in electrons, of all the space that is nearer to it than to any other atom, so a vacancy's is shared among its neighbours. The parts by angular momentum are those within its PAW sphere, which misses much of a diffuse orbital and can take in some of a neighbour's. Places are in Å from the defect's middle. They and the axes are in the Cartesian frame of the primitive cell below. A small v is a vacancy.", "structure_in_HSE06": {"in_words": "One N lies on a 6-fold site of O, with 5 Mg at 2.19 to 2.24 Å. A 6-fold site of Mg is empty, 2.07 Å from the N.", "atoms_as_element_x_y_z_spin": ["N 0.00 1.03 0.00 1.64", "Mg 0.04 1.01 2.19 0.01", "Mg -0.04 1.01 -2.19 0.01", "Mg -2.19 1.01 -0.04 0.01", "Mg 2.19 1.01 0.04 0.01", "O 0.00 -3.27 0.00 0.00", "Mg 0.00 3.28 0.00 0.03", "O -2.25 -1.02 -0.01 0.02", "O 2.25 -1.02 0.01 0.02", "O -0.01 -1.02 -2.25 0.02", "O 0.01 -1.02 2.25 0.02", "Mg 2.03 -1.03 -2.03 0.00", "Mg -2.03 -1.03 2.03 0.00", "Mg -2.03 -3.07 0.00 0.00", "Mg 2.03 -3.07 0.00 0.00", "Mg 0.00 -3.07 2.03 0.00", "Mg 0.00 -3.07 -2.04 0.00", "Mg -2.05 -1.04 -2.05 0.00", "Mg 2.05 -1.04 2.05 0.00", "O -2.07 1.07 2.07 0.04", "O 2.07 1.07 -2.07 0.04"]}, "spin_on_all_atoms_by_element": {"HSE06": {"Mg": 0.07, "N": 1.64, "O": 0.3}, "DD-PBE0": {"Mg": 0.07, "N": 1.68, "O": 0.26}, "r²SCAN": {"Mg": 0.06, "N": 1.57, "O": 0.38}, "PBEsol": {"Mg": 0.07, "N": 1.44, "O": 0.49}}, "isotopes": {"¹⁴N": {"I": "1", "γ/2π_MHz/T": 3.078, "Q_barn": 0.02044, "natural_abundance_percent": 99.632, "tests_on_radicals": {"with s-like spin": {"all_electron_a_in_HSE06_MHz": 127, "VASP's_error_percent": {"HSE06": 2, "r²SCAN": 13, "PBEsol": 5}}, "with pure p spin": {"all_electron_a_in_HSE06_MHz": 26.2, "VASP's_error_percent": {"HSE06": 6, "r²SCAN": 67, "PBEsol": 22}}, "VASP's_error_in_b_in_HSE06_percent": 3}}, "¹⁷O": {"I": "5/2", "γ/2π_MHz/T": -5.774, "Q_barn": -0.0256, "natural_abundance_percent": 0.038, "tests_on_radicals": {"with s-like spin": {"all_electron_a_in_HSE06_MHz": -275, "VASP's_error_percent": {"HSE06": 3, "r²SCAN": 15, "PBEsol": 6}}, "with pure p spin": {"all_electron_a_in_HSE06_MHz": -58.8, "VASP's_error_percent": {"HSE06": 5, "r²SCAN": 69, "PBEsol": 19}}, "VASP's_error_in_b_in_HSE06_percent": 2}}, "²⁵Mg": {"I": "5/2", "γ/2π_MHz/T": -2.608, "Q_barn": 0.199, "natural_abundance_percent": 10.0, "tests_on_radicals": {"with s-like spin": {"all_electron_a_in_HSE06_MHz": -177, "VASP's_error_percent": {"HSE06": 0, "r²SCAN": -6, "PBEsol": 0}}, "VASP's_error_in_b_in_HSE06_percent": 1}}}, "about_the_shells": "No symmetry was imposed on the runs. The approximate point group has those of the crystal's operations that keep the nearby atoms within 0.07 Å (0.2 Å in a flexible network, if its bonds match), and the main spins and their couplings within 15%, in HSE06 or on a mesh if one was run. Spins and tensors are averaged over it, since the supercell and its k-point often have less symmetry than the defect. Where they split like nuclei by more than that, the group found is too low. A shell is the nuclei of one element that lie about as far from the defect's middle and whose principal values match within about 5% of the largest, by symmetry or by chance. Its values are their mean, and its place, neighbours and axis are those of one of them. Only the defect's own atoms, those with the most spin and the most strongly coupled are given, and none that lies nearly as close to the defect's image in the next cell. The values are for one frozen structure, whose spin can be gathered on fewer atoms than ESR finds. A real centre that hops or tunnels between like distortions shows their average, and one on another of the host's sites may differ.", "approximate_point_group": "C2v", "shells": [{"nucleus": "¹⁴N", "count": 1, "role": "the defect's own and the one with the most spin in HSE06", "place_Å": "0.00 1.03 0.00", "neighbours": "5 Mg at 2.19 to 2.24 Å", "spin_on_each_atom": {"HSE06": 1.638, "DD-PBE0": 1.676, "r²SCAN": 1.569, "PBEsol": 1.441}, "spin_in_its_sphere_in_HSE06": {"s": 0.032, "p": 1.07}, "isotropic_a_MHz": {"HSE06": 13.7, "DD-PBE0": 14.7, "r²SCAN": 37.0, "PBEsol": 14.2}, "core's_part_of_a_in_HSE06_MHz": -39.1, "axial_b_MHz": {"HSE06": -19.8, "DD-PBE0": -20.2, "r²SCAN": -19.1, "PBEsol": -17.0}, "principal_values_in_HSE06_MHz": [35.2, 31.8, -25.8], "axis_of_b_in_HSE06": "0.71 0.00 0.71", "quadrupole_coupling_eQVzz/h_MHz": {"HSE06": -7.39, "DD-PBE0": -7.56, "r²SCAN": -7.03, "PBEsol": -6.3}, "η_in_HSE06": 0.04}, {"nucleus": "¹⁷O", "count": 2, "place_Å": "2.07 1.07 -2.07", "from_the_nearest_atom_with_the_most_spin_Å": 2.93, "neighbours": "6 Mg at 2.08 to 2.14 Å", "spin_on_each_atom": {"HSE06": 0.044, "DD-PBE0": 0.04, "r²SCAN": 0.051, "PBEsol": 0.058}, "spin_in_its_sphere_in_HSE06": {"s": 0.001, "p": 0.04}, "isotropic_a_MHz": {"HSE06": -4.25, "DD-PBE0": -4.68, "r²SCAN": -5.17, "PBEsol": -2.51}, "core's_part_of_a_in_HSE06_MHz": 3.22, "axial_b_MHz": {"HSE06": -4.13, "DD-PBE0": -3.8, "r²SCAN": -4.67, "PBEsol": -4.9}, "principal_values_in_HSE06_MHz": [-12.5, -0.14, -0.12], "axis_of_b_in_HSE06": "-0.71 0.00 0.71", "quadrupole_coupling_eQVzz/h_MHz": {"HSE06": -0.93, "DD-PBE0": -0.87, "r²SCAN": -0.99, "PBEsol": -1.02}, "η_in_HSE06": 0.6}, {"nucleus": "¹⁷O", "count": 4, "place_Å": "0.01 3.15 2.08", "from_the_nearest_atom_with_the_most_spin_Å": 2.97, "neighbours": "6 Mg at 2.09 to 2.15 Å", "spin_on_each_atom": {"HSE06": 0.025, "DD-PBE0": 0.022, "r²SCAN": 0.029, "PBEsol": 0.035}, "spin_in_its_sphere_in_HSE06": {"s": 0.001, "p": 0.022}, "isotropic_a_MHz": {"HSE06": -2.49, "DD-PBE0": -2.69, "r²SCAN": -3.09, "PBEsol": -1.72}, "core's_part_of_a_in_HSE06_MHz": 1.84, "axial_b_MHz": {"HSE06": -2.51, "DD-PBE0": -2.33, "r²SCAN": -2.82, "PBEsol": -3.09}, "principal_values_in_HSE06_MHz": [-7.52, 0.04, 0.0], "axis_of_b_in_HSE06": "0.01 0.69 0.72", "quadrupole_coupling_eQVzz/h_MHz": {"HSE06": 0.48, "DD-PBE0": 0.47, "r²SCAN": 0.49, "PBEsol": 0.49}, "η_in_HSE06": 0.86}, {"nucleus": "¹⁷O", "count": 4, "place_Å": "-0.01 -1.02 -2.25", "from_the_nearest_atom_with_the_most_spin_Å": 3.05, "neighbours": "5 Mg at 1.99 to 2.06 Å", "spin_on_each_atom": {"HSE06": 0.024, "DD-PBE0": 0.02, "r²SCAN": 0.033, "PBEsol": 0.044}, "spin_in_its_sphere_in_HSE06": {"s": 0.001, "p": 0.021}, "isotropic_a_MHz": {"HSE06": -2.45, "DD-PBE0": -2.52, "r²SCAN": -3.3, "PBEsol": -2.0}, "core's_part_of_a_in_HSE06_MHz": 1.72, "axial_b_MHz": {"HSE06": -2.34, "DD-PBE0": -2.06, "r²SCAN": -3.06, "PBEsol": -3.68}, "principal_values_in_HSE06_MHz": [-7.13, -0.11, -0.09], "axis_of_b_in_HSE06": "0.01 0.58 0.81", "quadrupole_coupling_eQVzz/h_MHz": {"HSE06": 1.22, "DD-PBE0": 1.25, "r²SCAN": 1.07, "PBEsol": 0.99}, "η_in_HSE06": 0.28}, {"nucleus": "²⁵Mg", "count": 1, "place_Å": "0.00 3.28 0.00", "from_the_nearest_atom_with_the_most_spin_Å": 2.24, "neighbours": "5 O at 2.01 to 2.09 Å and 1 N at 2.24 Å", "spin_on_each_atom": {"HSE06": 0.031, "DD-PBE0": 0.031, "r²SCAN": 0.029, "PBEsol": 0.031}, "spin_in_its_sphere_in_HSE06": {"s": 0.001, "p": 0.005, "d": 0.004}, "isotropic_a_MHz": {"HSE06": -0.46, "DD-PBE0": -0.58, "r²SCAN": -0.46, "PBEsol": -0.87}, "axial_b_MHz": {"HSE06": -0.92, "DD-PBE0": -0.93, "r²SCAN": -0.91, "PBEsol": -0.83}, "principal_values_in_HSE06_MHz": [-2.29, 0.47, 0.45], "axis_of_b_in_HSE06": "0.00 1.00 0.00", "quadrupole_coupling_eQVzz/h_MHz": {"HSE06": 4.64, "DD-PBE0": 4.98, "r²SCAN": 3.97, "PBEsol": 2.89}, "η_in_HSE06": 0.05}, {"nucleus": "²⁵Mg", "count": 4, "place_Å": "0.04 1.01 2.19", "from_the_nearest_atom_with_the_most_spin_Å": 2.19, "neighbours": "5 O at 2.03 to 2.15 Å and 1 N at 2.19 Å", "spin_on_each_atom": {"HSE06": 0.009, "DD-PBE0": 0.01, "r²SCAN": 0.006, "PBEsol": 0.008}, "spin_in_its_sphere_in_HSE06": {"s": -0.001, "p": 0.001, "d": 0.002}, "isotropic_a_MHz": {"HSE06": 1.47, "DD-PBE0": 1.31, "r²SCAN": 1.75, "PBEsol": 1.62}, "axial_b_MHz": {"HSE06": -0.56, "DD-PBE0": -0.57, "r²SCAN": -0.5, "PBEsol": -0.46}, "principal_values_in_HSE06_MHz": [2.04, 2.02, 0.36], "axis_of_b_in_HSE06": "0.06 -0.02 1.00", "quadrupole_coupling_eQVzz/h_MHz": {"HSE06": -3.02, "DD-PBE0": -3.19, "r²SCAN": -2.63, "PBEsol": -1.98}, "η_in_HSE06": 0.69}, {"nucleus": "¹⁷O", "count": 2, "place_Å": "2.13 1.07 2.13", "from_the_nearest_atom_with_the_most_spin_Å": 3.01, "neighbours": "6 Mg at 2.09 to 2.11 Å", "spin_on_each_atom": {"HSE06": -0.003, "DD-PBE0": -0.003, "r²SCAN": -0.004, "PBEsol": -0.003}, "spin_in_its_sphere_in_HSE06": {"p": -0.002}, "isotropic_a_MHz": {"HSE06": 1.35, "DD-PBE0": 1.38, "r²SCAN": 1.74, "PBEsol": 1.47}, "core's_part_of_a_in_HSE06_MHz": -0.16, "axial_b_MHz": {"HSE06": -0.14, "DD-PBE0": -0.13, "r²SCAN": -0.1, "PBEsol": -0.13}, "principal_values_in_HSE06_MHz": [1.5, 1.48, 1.07], "axis_of_b_in_HSE06": "0.71 0.06 0.71", "quadrupole_coupling_eQVzz/h_MHz": {"HSE06": -0.31, "DD-PBE0": -0.3, "r²SCAN": -0.33, "PBEsol": -0.35}, "η_in_HSE06": 0.91}, {"nucleus": "¹⁷O", "count": 2, "place_Å": "-4.19 1.07 4.19", "from_the_nearest_atom_with_the_most_spin_Å": 5.93, "neighbours": "6 Mg at 2.10 to 2.11 Å", "spin_on_each_atom": {"HSE06": 0.002, "DD-PBE0": 0.001, "r²SCAN": 0.003, "PBEsol": 0.004}, "spin_in_its_sphere_in_HSE06": {"p": 0.002}, "isotropic_a_MHz": {"HSE06": -0.19, "DD-PBE0": -0.18, "r²SCAN": -0.34, "PBEsol": -0.24}, "core's_part_of_a_in_HSE06_MHz": 0.13, "axial_b_MHz": {"HSE06": -0.2, "DD-PBE0": -0.17, "r²SCAN": -0.28, "PBEsol": -0.37}, "principal_values_in_HSE06_MHz": [-0.6, 0.02, 0.01], "axis_of_b_in_HSE06": "-0.71 0.01 0.71", "quadrupole_coupling_eQVzz/h_MHz": {"HSE06": -0.15, "DD-PBE0": -0.14, "r²SCAN": -0.16, "PBEsol": -0.18}, "η_in_HSE06": 0.46}], "zero_field_splitting": {"about": "It's for H = D(Sz² − S(S+1)/3) + E(Sx² − Sy²), and has only the electrons' magnetic dipole interaction, in one spin-polarised determinant. That leaves out spin–orbit coupling, which matters beside heavier atoms, or where two spins share one atom or a diatomic. It isn't corrected for spin contamination, which can change it by tens of per cent. A D or an E under about 150 MHz can be wholly the supercell's, and where E is near D/3, D's sign means little. Unless symmetry makes it zero, a small E beside a large D is rough, and is given only as a bound. It missed its check against 8 measured centres in diamond, SiC and h-BN: HSE06's median error in D's size was 42%, with 6 too large, and PBEsol's was 23%.", "D_MHz": {"HSE06": 41940, "DD-PBE0": 43894, "r²SCAN": 40137, "PBEsol": 31577}, "size_of_E_MHz": {"HSE06": "under 390", "DD-PBE0": "under 440", "r²SCAN": "under 360", "PBEsol": "under 300"}, "axis_in_HSE06": "0.71 0.00 0.71"}, "agreement_between_methods": {"about": "Each is against HSE06. The overlap is 1 − Σ|s − s′|/Σ(|s| + |s′|) over all atoms, and is 1 where their spins are the same. The counts and the mean are over the shells above that have a principal value of 5 MHz or more in HSE06, and the mean is of the changes' sizes, in the principal value whose axis lies nearest to that of HSE06's largest.", "DD-PBE0": {"overlap_of_the_atoms'_spins": 0.98, "shells_with_the_same_sign_of_a": "4 of 4", "same_strongest_shell": true, "mean_change_in_the_largest_principal_value_percent": 4}, "r²SCAN": {"overlap_of_the_atoms'_spins": 0.96, "shells_with_the_same_sign_of_a": "4 of 4", "same_strongest_shell": true, "mean_change_in_the_largest_principal_value_percent": 33}, "PBEsol": {"overlap_of_the_atoms'_spins": 0.9, "shells_with_the_same_sign_of_a": "4 of 4", "same_strongest_shell": true, "mean_change_in_the_largest_principal_value_percent": 10}}, "host_crystal": {"space_group": "Fm-3m", "primitive_cell_Å": ["2.1019 -2.1019 0.0000", "-2.1019 0.0000 -2.1019", "2.1019 2.1019 0.0000"], "supercell_matrix": [[1, 4, 5], [-1, -2, 3], [3, -2, -1]], "nearest_image_Å": 12.6}, "run_times": ["a rough start in PBEsol or PBEsol+U, an HSE06 relaxation, and the couplings in HSE06 and then in the three other methods, in VASP (159 atoms): 2,702 s on 16 vCPUs (AMD EPYC)."]}